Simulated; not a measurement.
{"formula": "ZnInPS", "space_group": "R3m", "property": "point defect", "of": {"defect": "P on S's site"}, "method": {"name": "HSE06 supercell at one k-point, with the atoms held where r²SCAN left them after a search in PBEsol, and corrected for its size", "program": "VASP 6.6.1, with our DFT code for the band gap and the permittivities, and pydefect 0.10.1 for the correction"}, "notes": ["Charges from +1 to −1 were calculated, in a supercell of 48 atoms whose images lie 10.6 Å apart. There, at one mean-value k-point, away from Γ, VASP relaxed ten defect structures with PBEsol, and then, with r²SCAN, the best at each charge that the defect held. A relaxation stops, often at its first step in the second functional, once it is predicted to gain under 4 meV more in the first or 8 meV in the second, and that gain is counted. One that runs out of steps may have up to 50 meV left. The size correction (after Kumagai and Oba) uses a static permittivity of 10.3 to 11.5 by axis.", "Only the nearest neighbours are listed, so longer bonds may be left out.", "A shallow level's depth isn't the hybrid's own, since the model takes its mass and permittivity from the study in r²SCAN.", "The remaining notes are on the crystal's structure and ground state.", "The gap in r²SCAN is typically 20 to 30% too narrow, by our tests."], "caution": "Some of these results are doubtful; see the notes after them.", "structure": {"cell": {"a": 4.033, "c": 19.538}, "sites": [["Zn", "3a", 0, 0, 0], ["In", "3a", 0, 0, 0.4977], ["P", "3a", 0, 0, 0.1196], ["S", "3a", 0, 0, 0.6279]], "relaxed_in": "r²SCAN", "starting_structure": "a calculated one from the Alexandria database"}, "values": {"host_band_gap_eV": 1.69, "stable_charges": [0, -1], "transition_levels": [{"charges": "0/-1", "above_valence_band_eV": 0.05, "below_conduction_band_eV": 1.64, "kind": "shallow acceptor"}]}, "ground_state": {"method": "r²SCAN", "program": "our DFT code", "energy_above_hull_meV_per_atom": 67, "magnetic_order": "none"}, "notes_on_the_results": {"notes": ["VASP then ran HSE06 on three of the defect's structures and on the perfect cell, with the atoms held. Those are the states that were stable in r²SCAN or might become so, and the hybrid hasn't tested any other charge. The valence-band top is the perfect cell's highest level, moved by r²SCAN's step from its k-point to the true top, and the gap of 1.7 eV is HSE06's by our DFT code.", "As the Fermi level rises through the gap, the defect's charge goes from 0 to −1. (0/−1) is shallow: no deeper state of its hole was found, and a hydrogen-like model with a calculated band mass of 0.48 free-electron masses binds it by roughly 0.054 eV. No positive state was found to be stable in the gap (though the crossing (+1/−1) lies only 0.09 eV inside the valence band).", "Counting from the valence-band top, the study from r²SCAN's energies, in the same gap, has (0/−1) shallow, about 0.054 eV from the valence-band top by a hydrogen-like model.", "At a charge of −1, it has 3 Zn at 2.35 Å and 1 In at 2.49 Å, where S had 3 Zn at 2.45 Å and 1 In at 2.54 Å.", "In HSE06 some of the charge is in a band at a charge of 0, so that state is left out.", "These further numbers aren't settled. A state at a charge of 0 isn't counted, since some of the charge is in a band. If it is counted, then by HSE06's own states, at +1, 0 and −1, (0/−1) lies 0.09 eV above the valence-band top. The energy of so spread a hole depends on the cell. At its one k-point, the perfect crystal's highest filled level lies 0.30 eV below the valence-band top, and the hole gains up to 0.12 eV by exchange with itself."], "on_the_method": {"known_error": "This sort of defect wasn't checked systematically, but donors' levels deeper than 0.1 eV were 0.3 eV from measured ones on average, and anion vacancies' 0.5 eV."}}, "run_times": {"this_property": ["Our DFT code, r²SCAN single point (4 atoms, 108 k-points): 3 s on 4 vCPUs (AMD EPYC).", "Our DFT code, HSE06 single point (4 atoms, 196 k-points): 11 s on 16 vCPUs (AMD EPYC).", "Our DFT code, r²SCAN single point with band energies (4 atoms, 196 k-points, bands at 4 k-points): 3 s on 4 vCPUs (AMD EPYC).", "Our DFT code, r²SCAN DFPT Γ-point phonons, permittivity and Born charges with their ground state (4 atoms, 256 k-points, 864-point k-mesh for the density and further k-points of its own for the field's response): 21 s on 16 vCPUs (AMD EPYC).", "pydefect, finite-size charge corrections, 11 runs: 2 to 3 s each on 4 vCPUs (AMD EPYC), summing to 30 s.", "Its runs, timed or not, include those on the perfect crystal, and the semilocal search for the defect's structures."]}}